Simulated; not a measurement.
{"formula": "CoRu3Al4", "space_group": "I4/mmm", "property": "magnetic moments under pressure", "method": {"name": "r²SCAN, from cells of slightly less and more volume with the shape and atoms relaxed, at 0 K", "program": "dft", "known_error": "In our tests of r²SCAN on three strongly magnetic metals, the net moment's fall with pressure was within 12% of the measured one in two of them, but three times too small in YFe₂, and in 29 crystals whose d ln m/d ln V was 1 or more, another meta-GGA found no magnetic order in half, and typically differed by a factor of two in the rest."}, "notes": ["The remaining notes are on the crystal's structure and ground state.", "r²SCAN puts the magnetic metals Cr, Fe and Co too low in energy beside many of their compounds, so one that has been made can seem unstable, most of all where that element is among its competing phases."], "caution": "The crystal's structure or ground state is in some doubt; see the notes after the results.", "values": {"log_moment_slope_with_log_volume": 11.7, "hydrostatic_bulk_modulus_GPa": 193}, "structure": {"cell": {"a": 4.169, "c": 11.846}, "sites": [["Co", "2a", 0, 0, 0], ["Ru", "2b", 0, 0, 0.5], ["Ru", "4e", 0, 0, 0.2493], ["Al", "8g", 0, 0.5, 0.1232]], "relaxed_in": "r²SCAN", "starting_structure": "a calculated one from the Alexandria database"}, "ground_state": {"method": "r²SCAN", "program": "dft", "energy_above_hull_meV_per_atom": 7, "magnetic_order": "antiferromagnetic"}, "notes_on_the_results": {"notes": ["With 2% less and more volume (steps of 0.02 in ln V), and the shape and atoms relaxed, in the same magnetic order, the pressure changes by +4.02 and −3.71 GPa, which is a bulk modulus of 193 GPa. Each 1% of volume changes a by 0.35% and c by 0.31%.", "The integral of the spin density's size, which is 0.13 μB per atom, changes by −27.50% when squeezed and by +19.35% when stretched, so d ln m/d ln V is 11.71.", "The remaining notes are on the crystal's structure and ground state.", "Only some starts reach its moments, and DFT often gives such a metal moments that the real one lacks, so this one's may not be real."]}, "run_times": {"this_property": ["r²SCAN relaxation in a fixed cell, 8 runs (16 atoms, 480 k-points, spin-polarised): from 38 s (1 step) to 78 s (4 steps) on 16 vCPUs (AMD EPYC), summing to 7.3 min."]}}